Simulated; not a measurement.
{"formula": "TaCoGa", "space_group": "P-6m2", "property": "Bader charges", "method": {"name": "r²SCAN, with Bader's analysis of the density", "program": "our DFT code", "known_error": "In our tests on over 100 crystals, our DFT code's and VASP's mean charges of an element differed by 0.01 e in the median, and by about 0.3 e at most, in perchlorates, where our DFT code's match a calculation with all the electrons."}, "notes": ["A Bader charge is not an oxidation state: in a salt it's usually smaller, and in an alloy it also counts how the atoms share the space.", "Our own script averages the atoms' charges, and gives any maximum of the density on a bond between two like atoms of a non-metal or metalloid to those atoms.", "Electrons between the atoms, as in an electride, count as an atom's unless the density has a maximum there.", "The values leave out spin–orbit coupling.", "The remaining notes are on the crystal's structure and ground state.", "r²SCAN puts the magnetic metals Cr, Fe and Co too low in energy beside many of their compounds, so one that has been made can seem unstable, most of all where that element is among its competing phases.", "r²SCAN can give a metal moments that are too large, or that the real one lacks, and can choose the wrong order."], "caution": "The crystal's structure or ground state is in some doubt; see the notes after the results.", "structure": {"cell": {"a": 4.15, "c": 2.819}, "sites": [["Ta", "1a", 0, 0, 0], ["Co", "1d", "1/3", "2/3", 0.5], ["Ga", "1f", "2/3", "1/3", 0.5]], "relaxed_in": "r²SCAN", "starting_structure": "a calculated one from the Alexandria database"}, "values": {"mean_charges_e": {"Ta": 1.03, "Co": -0.67, "Ga": -0.36}, "mean_basin_volumes_Å3": {"Ta": 14.4, "Co": 13.7, "Ga": 14.0}}, "ground_state": {"method": "r²SCAN", "program": "our DFT code", "energy_above_hull_meV_per_atom": 154, "magnetic_order": "antiferromagnetic"}, "notes_on_the_results": {"notes": ["The remaining notes are on the crystal's structure and ground state.", "Another structure of this formula, one from Alexandria in space group P-62m, lies 100 meV per atom below the crystal."]}, "run_times": {"this_property": ["Our DFT code, r²SCAN single point with Bader charges (6 atoms, 3,072 k-points, spin-polarised): 99 s on 16 vCPUs (Intel Xeon)."]}}